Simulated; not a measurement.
{"material": "amorphous Si₆₆Zr₂₃Zn₁₁ oxide", "family": "silicate glasses and oxynitrides", "design": {"base": "Si", "second": "Zr", "second_percent": 23, "third": "Zn", "third_percent": 11, "fourth": null, "fourth_percent": 0, "nitrogen": 0}, "nominal_atomic_percent": {"O": 65.4, "Si": 22.84, "Zn": 3.81, "Zr": 7.96}, "method": "One cell of this glass, which learned potentials quenched from the melt and DFT then relaxed. One cell's values scatter about the glass's. Springs kept the hot anions from pairing. So fast a quench leaves more disorder than a real glass has, and the composition may really crystallise or unmix. VASP then calculated the cells in r²SCAN+rVV10 at one k-point, without spin. A cell counts as relaxed if no force is over 0.15 eV/Å. A learned potential proposes how the ions follow a strain or a field, and directions in which it slides are pinned. That can leave one cell's modulus a fifth too high. The moduli are Voigt's averages, an upper bound. Neighbours are counted within 1.32 times the cation's usual distance to its three nearest anions, and their means are over the cations. The mean bond length averages each kind of bond's median. The formation energy is from the elements' crystals and molecules, whose runs had their own cutoff and k-meshes, with no correction. The electrons' responses are plain r²SCAN's. The spectrum is of independent electrons on a finer mesh, with the empty bands raised by HSE06's shift. Tauc's line is fitted where α is 30,000 to 200,000 per cm, and no gap is given where it ends well below the cells' lowest transitions. The index is at 633 nm, from ε∞ in a finite field, with that spectrum's dispersion.", "check_against_measurements": {"summary": "Against measurements on dense films and bulk glasses of oxides and oxynitrides, this method's mean error, and its root-mean-square error in a change, were: density 1% low and 5% (45 cases); Young's modulus 18% low and 21% (29 cases); index 1% high and 3% (34 cases); dielectric constant κ 3% low and 37% (76 cases); Tauc gap 13% low and 23% (31 cases, and 1 with no value). Over amorphous materials of all sorts, they were 1% high and 2% for 50 bond lengths, and 1% high and 13% for 53 coordination numbers. No formation energy or thermal conductivity was compared.", "properties": {"density": {"bar": "met", "least_change_taken_as_resolved": "12%"}, "Young's modulus": {"bar": "missed, with an error in a change of 21% (23% among films), against a bar of 11% and 64% for predicting no change", "least_change_taken_as_resolved": "26%"}, "refractive index": {"bar": "missed, with an error in a change of 4.1% among films, against a bar of 3.5% and 19% for predicting no change", "least_change_taken_as_resolved": "7%"}, "dielectric constant κ": {"bar": "missed, with an error in a change of 37% (45% among films), against a bar of 15% and 90% for predicting no change", "least_change_taken_as_resolved": "57%"}, "Tauc gap": {"bar": "missed, with an error in a change of 23%, against a bar of 9% and 39% for predicting no change", "least_change_taken_as_resolved": "26%"}, "mean bond length": {"bar": "missed, with an error in a change of 2.7% among films, against a bar of 2% and 22% for predicting no change", "least_change_taken_as_resolved": "4%"}, "mean coordination number": {"bar": "missed, with an error in a change of 13% (15% among films), against a bar of 10% and 69% for predicting no change", "least_change_taken_as_resolved": "17%"}}}, "atoms_in_the_cell": {"O": 66, "Si": 23, "Zn": 4, "Zr": 8}, "density_g_per_cm3": 3.292, "youngs_modulus_gpa": 81.216, "mean_coordination": 4.343, "mean_bond_length_angstrom": 1.782, "formation_energy_ev_per_atom": -3.002, "static_dielectric_constant": 7.021, "refractive_index": 1.68, "tauc_gap_ev": 5.958, "bulk_modulus_gpa": 54.761, "shear_modulus_gpa": 32.414, "electronic_dielectric_constant": 2.771, "hse06_gap_between_levels_at_gamma_ev": 5.792, "failures": [], "structure_from_the_learned_potential": {"cubic_cell_side_angstrom": 11.13, "positions_angstrom": {"O": [[5.575, 9.733, 2.573], [1.996, 1.659, 11.087], [5.136, 4.797, 8.81], [10.081, 0.981, 1.596], [6.016, 2.795, 6.288], [9.077, 7.39, 3.403], [8.661, 8.603, 8.528], [0.848, 8.777, 4.484], [9.945, 4.681, 2.23], [6.344, 1.605, 0.125], [9.168, 3.196, 7.494], [5.522, 3.262, 2.03], [7.526, 5.249, 2.921], [6.541, 1.132, 8.312], [8.049, 3.001, 1.603], [5.232, 0.173, 6.159], [9.654, 8.543, 0.213], [3.505, 3.76, 0.49], [0.19, 2.489, 3.505], [2.98, 9.62, 3.227], [7.742, 4.563, 9.616], [0.966, 3.759, 1.042], [8.599, 3.27, 4.174], [6.213, 9.476, 8.4], [8.602, 0.065, 10.497], [8.046, 9.968, 1.83], [1.738, 0.674, 8.618], [0.279, 6.115, 4.977], [9.112, 10.123, 6.365], [2.567, 2.253, 2.511], [11.069, 0.061, 10.426], [2.47, 4.507, 7.068], [6.613, 6.885, 9.314], [10.079, 7.725, 6.523], [0.87, 3.509, 8.708], [4.238, 5.496, 2.376], [10.424, 5.208, 10.694], [4.475, 8.051, 5.971], [0.665, 8.793, 2.061], [5.724, 5.224, 0.168], [2.209, 4.359, 3.857], [9.811, 2.4, 10.492], [7.522, 7.396, 1.327], [4.416, 5.269, 5.094], [1.722, 7.884, 7.214], [7.465, 10.259, 4.353], [4.771, 10.428, 10.444], [7.772, 1.194, 5.975], [9.664, 0.547, 4.225], [6.723, 0.994, 2.674], [2.239, 10.227, 10.85], [11.016, 5.503, 7.592], [0.859, 0.055, 3.176], [9.012, 5.447, 5.857], [2.026, 2.162, 5.343], [2.91, 6.987, 3.822], [6.496, 5.196, 6.543], [7.409, 8.037, 6.323], [0.632, 8.32, 9.627], [3.798, 8.332, 0.726], [1.948, 6.105, 9.148], [3.295, 8.426, 9.298], [6.264, 7.321, 3.604], [0.55, 6.337, 1.571], [7.183, 9.093, 10.626], [3.894, 2.411, 7.706]], "Si": [[1.377, 9.679, 3.217], [9.817, 0.932, 11.113], [8.808, 8.613, 6.847], [6.643, 2.185, 1.58], [3.596, 9.364, 10.603], [1.902, 7.726, 8.767], [4.775, 4.444, 1.22], [10.711, 1.038, 3.098], [1.348, 4.977, 8.159], [7.652, 6.845, 2.834], [8.182, 8.768, 0.766], [7.097, 8.386, 9.15], [6.915, 10.537, 2.858], [6.328, 5.318, 9.767], [10.386, 6.157, 6.228], [3.411, 5.429, 3.823], [11.018, 4.937, 1.019], [8.572, 4.004, 2.758], [1.555, 0.4, 10.192], [2.278, 2.836, 1.007], [8.534, 11.115, 5.212], [6.261, 1.232, 6.723], [1.771, 2.768, 3.863]], "Zn": [[2.428, 7.913, 5.531], [0.427, 7.892, 0.348], [5.128, 9.599, 6.821], [10.142, 9.48, 9.7]], "Zr": [[8.002, 3.712, 6.039], [9.618, 3.917, 9.303], [2.05, 2.266, 7.39], [6.536, 0.114, 9.971], [4.63, 4.166, 7.032], [11.062, 7.224, 3.369], [4.28, 8.283, 2.605], [5.995, 6.846, 5.571]]}}, "structure_relaxed_by_dft": {"cubic_cell_side_angstrom": 11.075, "positions_angstrom": {"O": [[5.558, 9.675, 2.499], [2.036, 1.644, 10.969], [5.059, 4.784, 8.776], [10.033, 0.997, 1.581], [5.944, 2.789, 6.203], [9.084, 7.353, 3.41], [8.621, 8.587, 8.51], [0.836, 8.747, 4.492], [9.902, 4.678, 2.205], [6.227, 1.635, 0.142], [9.172, 3.142, 7.42], [5.465, 3.284, 2.077], [7.496, 5.231, 2.957], [6.458, 1.159, 8.255], [7.983, 3.007, 1.585], [5.167, 0.167, 6.077], [9.636, 8.524, 0.219], [3.483, 3.781, 0.478], [0.187, 2.491, 3.488], [3.007, 9.575, 3.278], [7.694, 4.544, 9.504], [0.938, 3.695, 1.006], [8.589, 3.233, 4.152], [6.168, 9.457, 8.36], [8.511, 0.12, 10.466], [8.042, 9.934, 1.85], [1.731, 0.597, 8.536], [0.295, 6.048, 4.991], [9.09, 10.098, 6.356], [2.564, 2.207, 2.459], [10.995, 0.082, 10.344], [2.431, 4.474, 7.005], [6.567, 6.867, 9.258], [10.045, 7.69, 6.523], [0.868, 3.458, 8.678], [4.223, 5.538, 2.356], [10.386, 5.223, 10.615], [4.445, 7.996, 5.91], [0.727, 8.732, 2.064], [5.726, 5.21, 0.171], [2.204, 4.319, 3.795], [9.779, 2.434, 10.431], [7.519, 7.355, 1.326], [4.388, 5.257, 5.051], [1.727, 7.754, 7.185], [7.41, 10.196, 4.352], [4.725, 10.378, 10.423], [7.711, 1.196, 5.948], [9.617, 0.538, 4.208], [6.679, 1.006, 2.688], [2.194, 10.142, 10.807], [10.935, 5.451, 7.596], [0.865, 0.063, 3.161], [8.931, 5.435, 5.856], [2.052, 2.117, 5.283], [2.805, 6.946, 3.787], [6.449, 5.156, 6.544], [7.373, 8.021, 6.312], [0.638, 8.252, 9.572], [3.752, 8.256, 0.745], [1.959, 6.03, 9.145], [3.298, 8.362, 9.256], [6.261, 7.315, 3.602], [0.616, 6.283, 1.556], [7.135, 9.07, 10.598], [3.854, 2.379, 7.66]], "Si": [[1.402, 9.639, 3.227], [9.753, 0.964, 11.048], [8.776, 8.588, 6.834], [6.57, 2.197, 1.596], [3.567, 9.296, 10.572], [1.914, 7.643, 8.74], [4.753, 4.457, 1.216], [10.655, 1.039, 3.08], [1.343, 4.93, 8.134], [7.649, 6.827, 2.841], [8.162, 8.743, 0.773], [7.051, 8.369, 9.119], [6.878, 10.491, 2.85], [6.283, 5.3, 9.698], [10.324, 6.119, 6.221], [3.374, 5.414, 3.79], [10.978, 4.912, 0.992], [8.537, 3.988, 2.745], [1.544, 0.374, 10.12], [2.277, 2.812, 0.964], [8.486, 11.063, 5.195], [6.178, 1.232, 6.663], [1.778, 2.73, 3.811]], "Zn": [[2.416, 7.874, 5.507], [0.462, 7.854, 0.355], [5.106, 9.542, 6.771], [10.127, 9.426, 9.637]], "Zr": [[7.958, 3.666, 6.005], [9.592, 3.932, 9.213], [2.011, 2.209, 7.329], [6.467, 0.153, 9.93], [4.575, 4.15, 6.988], [0.005, 7.156, 3.366], [4.276, 8.217, 2.612], [5.985, 6.802, 5.562]]}}, "run_times": ["melt and quench on the learned potential PET-MAD-S 1.6 (with VASP's single points, to correct its pressure), 6 runs (99 to 101 atoms): 6,332 to 6,980 s each on 4 vCPUs (AMD EPYC).", "r²SCAN+rVV10 relaxation in VASP, 6 runs (99 to 101 atoms): 484 to 3,423 s each on 16 vCPUs (AMD EPYC).", "r²SCAN response to a field in VASP, 4 runs (99 to 101 atoms): 1,276 to 2,604 s each on 16 vCPUs (AMD EPYC, Intel Xeon).", "r²SCAN+rVV10 force constants in VASP, 4 runs (99 to 101 atoms): 901 to 1,151 s each on 16 vCPUs (AMD EPYC, Intel Xeon).", "r²SCAN+rVV10 elastic constants in VASP, 6 runs (99 to 101 atoms): 1,491 to 2,845 s each on 16 vCPUs (AMD EPYC, Intel Xeon).", "HSE06 levels in VASP, 4 runs (99 to 101 atoms): 169 to 334 s each on 16 vCPUs (AMD EPYC, Intel Xeon).", "r²SCAN optical spectrum in VASP, 4 runs (99 to 101 atoms): 429 to 939 s each on 16 vCPUs (AMD EPYC, Intel Xeon).", "r²SCAN response to a field in VASP (again, by damped steps, as the Born charges had missed their sum rule), 2 runs (99 to 101 atoms): 1,734 to 1,912 s each on 16 vCPUs (Intel Xeon)."]}